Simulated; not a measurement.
{"formula": "NiV(BO3)2", "space_group": "P-1", "property": "phonon spectrum", "method": {"name": "harmonic phonons by finite displacements in r²SCAN+U", "program": "The DFT code for the forces and phonopy 4.13 for the interpolation, with our own scripts for the force constants and sums", "known_error": "In our tests of r²SCAN on magnetic insulators, mostly with a U, the highest optical frequency at Γ, without any longitudinal shift, was typically 1% from the measured one and at worst 35% (17 crystals), and the entropy, which lacks the spins' part, up to 22% too low (4)."}, "notes": ["The force constants are from frozen waves at 8 distinct wavevectors, on a superlattice that is at least 9 Å across.", "The LO–TO splitting is from Born charges and ε∞ found by perturbation theory with PBEsol+U, on the crystal as relaxed in PBEsol+U, with a U of 6.2 eV on Ni and 2.4 eV on V, so the longitudinal modes and the highest frequency are less sure than the rest.", "The optical frequencies at Γ are without the shift of the longitudinal modes.", "On a superlattice under 10 Å across the displacements may be off by 5% or more, since it has few of the long waves on which they rest.", "The sums over the modes are given whether or not the crystal survives to each temperature, and leave out anharmonicity, thermal expansion and the spins' part.", "An instability between the calculated wavevectors could be missed, as could a weak one to a uniform strain.", "The Debye temperature is that of a Debye spectrum with the same mean frequency, and can lie far from the usual one, which rests on the sound waves.", "The dispersion's lines are in the reciprocal axes of the conventional cell, and run from Γ up to the wave that doubles the primitive cell. A point with * is interpolated, which is least sure for the lowest branches, and can make a real mode imaginary. At ζ = 0 the longitudinal modes have their shift for that direction. On a superlattice under 10 Å across, a low mode with * can be off by half or more, as one was in our test of HfVGe.", "Wavevectors q are in the reciprocal axes of the conventional cell.", "The remaining notes are on the crystal's structure and ground state.", "The crystal's structure is within 0.1 Å of space group R-3.", "In our tests on oxides, the gap in r²SCAN with a U missed measured ones by 0.5 eV on average, and was about as often too wide as too narrow.", "r²SCAN+U can choose the wrong magnetic order, or give one to a crystal that really has none.", "With a U, an order of the d orbitals can distort a crystal far more than it really does."], "caution": "Some of these results are doubtful; see the notes after them.", "structure": {"cell": {"a": 4.584, "b": 4.596, "c": 5.466, "alpha": 90.48, "beta": 114.58, "gamma": 119.59}, "sites": [["Ni", "1a", 0, 0, 0], ["V", "1g", 0, 0.5, 0.5], ["B", "2i", 0.4928, 0.2448, 0.7405], ["O", "2i", 0.1996, 0.466, 0.2607], ["O", "2i", 0.203, 0.2643, 0.7402], ["O", "2i", 0.4806, 0.9405, 0.742]], "relaxed_in": "r²SCAN+U (U = 2.4 eV on Ni and 1 eV on V)", "starting_structure": "a calculated one from the Open Quantum Materials Database"}, "values": {"has_imaginary_modes": false, "highest_frequency_cm-1": 1376, "optical_frequencies_at_gamma_cm-1": [235, 235, 242, 248, 275, 286, 293, 348, 354, 375, 380, 393, 431, 458, 503, 595, 648, 652, 659, 683, 726, 946, 946, 1162, 1185, 1220, 1220], "highest_longitudinal_frequency_at_gamma_cm-1": 1376, "frequencies_at_zone_boundary_cm-1": {"q = (0, 0, 1/2)": [130, 132, 137, 169, 219, 223, 270, 290, 295, 300, 313, 349, 369, 399, 415, 416, 482, 505, 596, 641, 651, 660, 744, 772, 947, 955, 1161, 1189, 1217, 1225], "q = (1/2, 0, 0)": [160, 166, 190, 202, 243, 248, 273, 281, 296, 308, 336, 348, 362, 413, 416, 422, 450, 473, 586, 632, 660, 679, 695, 711, 942, 948, 1198, 1215, 1249, 1326], "q = (0, 1/2, 1/2)": [161, 169, 191, 211, 243, 251, 274, 294, 309, 310, 332, 366, 367, 398, 408, 423, 448, 472, 586, 619, 667, 678, 698, 714, 946, 950, 1168, 1208, 1252, 1345], "q = (1/2, 1/2, 1/2)": [162, 174, 192, 196, 247, 254, 282, 286, 288, 322, 341, 351, 362, 409, 413, 435, 435, 478, 614, 626, 664, 687, 699, 708, 939, 947, 1218, 1221, 1246, 1345], "q = (1/2, 1/2, 0)": [168, 173, 192, 195, 223, 252, 263, 304, 313, 319, 329, 349, 358, 404, 407, 417, 453, 460, 617, 629, 676, 684, 697, 703, 941, 942, 1209, 1224, 1271, 1349], "q = (0, 1/2, 0)": [169, 173, 184, 209, 220, 248, 269, 295, 313, 326, 339, 344, 344, 393, 397, 403, 466, 466, 578, 634, 669, 680, 698, 706, 946, 948, 1167, 1222, 1252, 1346], "q = (1/2, 0, 1/2)": [170, 181, 191, 195, 219, 266, 266, 301, 304, 312, 344, 352, 354, 402, 406, 416, 452, 466, 604, 627, 679, 679, 698, 700, 942, 947, 1193, 1221, 1255, 1322]}, "dispersion_cm-1": {"(ζ, 0, 0)": {"ζ = 0": [0, 0, 0, 235, 237, 242, 249, 275, 286, 295, 354, 356, 375, 385, 431, 437, 503, 507, 595, 652, 653, 668, 713, 726, 946, 946, 1162, 1220, 1220, 1312], "ζ = 1/4*": [109, 121, 186, 206, 213, 235, 268, 295, 297, 310, 336, 339, 366, 402, 413, 428, 466, 502, 607, 639, 653, 667, 702, 721, 942, 950, 1179, 1214, 1237, 1322], "ζ = 1/2": [160, 166, 190, 202, 243, 248, 273, 281, 296, 308, 336, 348, 362, 413, 416, 422, 450, 473, 586, 632, 660, 679, 695, 711, 942, 948, 1198, 1215, 1249, 1326]}, "(0, ζ, 0)": {"ζ = 0": [0, 0, 0, 235, 235, 244, 249, 275, 287, 295, 349, 354, 375, 393, 431, 454, 499, 503, 595, 648, 652, 673, 703, 726, 946, 946, 1162, 1195, 1220, 1353], "ζ = 1/4*": [85, 99, 188, 216, 232, 241, 269, 292, 297, 307, 334, 349, 359, 393, 414, 434, 464, 489, 589, 643, 663, 671, 702, 718, 944, 949, 1163, 1211, 1233, 1352], "ζ = 1/2": [169, 173, 184, 209, 220, 248, 269, 295, 313, 326, 339, 344, 344, 393, 397, 403, 466, 466, 578, 634, 669, 680, 698, 706, 946, 948, 1167, 1222, 1252, 1346]}, "(0, 0, ζ)": {"ζ = 0": [0, 0, 0, 235, 242, 245, 275, 276, 289, 293, 351, 354, 375, 380, 397, 431, 503, 503, 595, 648, 652, 659, 726, 773, 946, 955, 1162, 1185, 1220, 1220], "ζ = 1/4*": [65, 77, 125, 196, 213, 263, 269, 277, 293, 306, 324, 354, 370, 388, 407, 426, 489, 507, 596, 643, 653, 658, 735, 773, 946, 955, 1161, 1187, 1218, 1223], "ζ = 1/2": [130, 132, 137, 169, 219, 223, 270, 290, 295, 300, 313, 349, 369, 399, 415, 416, 482, 505, 596, 641, 651, 660, 744, 772, 947, 955, 1161, 1189, 1217, 1225]}}, "density_of_states": {"bin_width_cm-1": 100, "percent_of_modes": [1, 10, 17, 18, 14, 1, 14, 5, 0, 7, 0, 2, 8, 3]}, "mean_frequency_cm-1": 547, "mean_frequency_by_element_cm-1": {"Ni": 216, "V": 319, "B": 875, "O": 530}, "debye_temperature_of_the_mean_frequency_K": 1049, "widest_gap_cm-1": 205, "branch_groups": [{"branches": 18, "range_cm-1": [0, 511], "kinetic_energy_percent": {"O": 59, "Ni": 17, "V": 16}}, {"branches": 6, "range_cm-1": [578, 773], "kinetic_energy_percent": {"O": 71, "B": 26}}, {"branches": 2, "range_cm-1": [938, 955], "kinetic_energy_percent": {"O": 99}}, {"branches": 4, "range_cm-1": [1160, 1376], "kinetic_energy_percent": {"B": 73, "O": 26}}], "zero_point_energy_meV_per_atom": 101.7, "vibrational_free_energy_meV_per_atom": {"50 K": 102, "100 K": 101, "200 K": 97, "298 K": 86, "600 K": 26, "1000 K": -104}, "vibrational_entropy_J_per_K_mol_atoms": {"50 K": 0.3, "100 K": 1.9, "200 K": 7.2, "298 K": 12.5, "600 K": 25.3, "1000 K": 36.7}, "isochoric_heat_capacity_J_per_K_mol_atoms": {"50 K": 0.9, "100 K": 4.4, "200 K": 11.1, "298 K": 15.3, "600 K": 21.1, "1000 K": 23.3}, "isochoric_specific_heat_at_298_K_J_per_g_K": 0.672, "mean_on_site_force_constant_N_per_m": {"Ni": 183, "V": 381, "B": 583, "O": 341}, "rms_displacement_along_one_axis_at_298_K_Å": {"Ni": 0.064, "V": 0.057, "B": 0.066, "O": 0.07}, "rms_displacement_along_one_axis_at_0_K_Å": {"Ni": 0.039, "V": 0.036, "B": 0.051, "O": 0.051}, "rms_displacement_by_axis_at_298_K_Å": {"Ni": {"a": 0.061, "b": 0.063, "c": 0.065}, "V": {"a": 0.055, "b": 0.057, "c": 0.058}, "B": {"a": 0.061, "b": 0.062, "c": 0.07}, "O": {"a": 0.063, "b": 0.066, "c": 0.075}}}, "ground_state": {"method": "r²SCAN+U", "program": "dft", "energy_above_hull_meV_per_atom": 14, "magnetic_order": "antiferromagnetic"}, "notes_on_the_results": {"notes": ["The zone's boundary is listed only where a wave doubles the cell. The softest mode there has 49% of its kinetic energy on O, 39% on V and 12% on B, and moves the atoms mostly along b. V moves furthest.", "The forces are those of its calculated antiferromagnetic order at 0 K.", "Its d or f orbitals are ordered, and how its modes split depends on which of their states the search found.", "The remaining notes are on the crystal's structure and ground state.", "The crystal's relaxation began in space group R-3 with 10 atoms in the primitive cell, and didn't keep that symmetry."]}, "run_times": {"this_property": ["r²SCAN+U single point, 153 runs (spin-polarised): from 15 s (20 atoms, 192 k-points) to 2.2 min (40 atoms, 96 k-points) on 16 vCPUs, summing to 3.3 h.", "PBEsol+U single point, 4 runs (20 atoms, spin-polarised): from 13 s (32 k-points, light settings) to 29 s (60 k-points) on 4 vCPUs (Intel Xeon), summing to 85 s.", "PBEsol+U single point (20 atoms, 224 k-points, spin-polarised): 20 s on 16 vCPUs (Intel Xeon).", "PBEsol+U search for the lowest filling of the orbitals, 2 runs (20 atoms, 18 k-points, spin-polarised, light settings): 13 to 93 s each on 4 vCPUs (Intel Xeon).", "PBEsol+U relaxation (20 atoms, 60 k-points, spin-polarised, 6 steps): 14 s on 16 vCPUs (Intel Xeon).", "PBEsol+U single point with band energies, 2 runs (20 atoms, 224 k-points, spin-polarised): 26 s (bands at 44 k-points) and 50 s (bands at 195 k-points) on 16 vCPUs (Intel Xeon).", "PBEsol+U DFPT permittivity and Born charges with their ground state (20 atoms, 144 k-points, further k-points of its own for the field's response, spin-polarised): 3.3 min on 16 vCPUs (Intel Xeon).", "phonopy, phonon spectrum and thermal properties from given force constants (10 atoms): 9 s on 4 vCPUs (AMD EPYC).", "phonopy, phonon density of states from given force constants (10 atoms): 5 s on 4 vCPUs (AMD EPYC).", "phonopy, phonon dispersion from given force constants (10 atoms): 2 s on 4 vCPUs (AMD EPYC).", "Together these used 54 vCPU-hours."]}}